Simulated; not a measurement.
{"formula": "Bi2Si3O9", "space_group": "P6_3/m", "property": "point defect", "of": {"defect": "interstitial Bi"}, "method": {"name": "r²SCAN supercell at one k-point, searched from several starting structures in PBEsol, relaxed in VASP, given its energies by single points in our DFT code, corrected for its size, and set against HSE06's band edges", "program": "VASP 6.6.1 for the supercells' structures, with our DFT code for their energies, our DFT code for the band edges and the permittivity, and pydefect 0.10.1 for the correction", "known_error": "This sort of defect wasn't checked systematically, but donors' levels deeper than 0.1 eV were 0.4 eV from measured ones on average, and anion vacancies' 0.6 eV; formation energies were 0.5 eV off for Schottky and Frenkel pairs, nearly all in halides, and a like calculation of neutral oxygen vacancies was 0.8 eV off. All those tests but the oxygen vacancies' had VASP's energies for the supercells, and not our DFT code's. The cells weren't relaxed again in our DFT code, which would usually change the energies only slightly. A capture's relaxation and emission peak are more sensitive to that."}, "notes": ["Charges from +3 to −3 were calculated, in a supercell of 84 atoms whose images lie 9.5 Å apart. There, at one mean-value k-point, away from Γ, VASP relaxed 24 defect structures with PBEsol, and then, with r²SCAN, the best at each charge that the defect held. A relaxation stops, often at its first step in the second functional, once it is predicted to gain under 4 meV more in the first or 8 meV in the second, and that gain is counted. One that runs out of steps may have up to 50 meV left. The size correction (after Kumagai and Oba) uses a static permittivity of 7.3 to 11.1 by axis.", "The remaining notes are on the crystal's structure and ground state.", "With spin–orbit coupling a gap in r²SCAN is usually too narrow, so it needn't be nearer the real one than the gap without."], "caution": "Some of these results are doubtful; see the notes after them.", "structure": {"cell": {"a": 6.844, "c": 9.51}, "sites": [["Bi", "4f", "1/3", "2/3", 0.0252], ["Si", "6h", 0.2793, 0.0653, 0.25], ["O", "6h", 0.0565, 0.8102, 0.25], ["O", "12i", 0.0787, 0.6632, 0.6086]], "relaxed_in": "r²SCAN", "starting_structure": "a calculated one from the Materials Project"}, "values": {"host_band_gap_eV": 5.09, "stable_charges": [3, 2, 1, -1, -2], "further_charges_may_be_stable": true, "transition_levels": [{"charges": "+3/+2", "above_valence_band_eV": 2.66, "below_conduction_band_eV": 2.43}, {"charges": "+2/+1", "above_valence_band_eV": 3.2, "below_conduction_band_eV": 1.89}, {"charges": "+1/-1", "above_valence_band_eV": 3.67, "below_conduction_band_eV": 1.41}, {"charges": "-1/-2", "above_valence_band_eV": 4.74, "below_conduction_band_eV": 0.35}], "formation_energy_with_fermi_level_at_valence_band_top_eV": {"+3": -4.31, "+2": -1.66, "+1": 1.54, "0": 5.89, "-1": 8.89, "-2": 13.63, "-3": 19.37}, "formation_energy_with_fermi_level_in_mid_gap_eV": 3.32, "growth_for_these_energies": {"favours_the_defect": "most", "chemical_potentials_from_elements_at_0_K_eV": {"Bi": 0.0}, "in_equilibrium_with": ["elemental Bi"]}, "opposite_growth": {"chemical_potentials_from_elements_at_0_K_eV": {"Bi": -1.9}, "in_equilibrium_with": ["O₂ gas at 1000 K and 1 bar", "solid SiO₂ from the Materials Project", "solid Bi₄Si₃O₁₂ from the Materials Project"], "adds_to_formation_energy_eV": 1.9}, "unpaired_electrons": {"+3": 0, "+2": 1, "+1": 0, "-1": 0, "-2": 1}, "capture_of_a_carrier": {"charge_before": 2, "captures": "hole", "zero_phonon_line_eV": 2.66, "relaxation_energy_eV": 1.33, "mean_phonon_energy_meV": null, "huang_rhys_factor": null, "classical_barrier_to_nonradiative_capture_eV": null, "emission_peak_if_radiative_eV": 1.33, "emission_width_at_300_K_eV": 0.73}}, "ground_state": {"method": "r²SCAN", "program": "our DFT code", "energy_above_hull_meV_per_atom": 3, "magnetic_order": "none"}, "notes_on_the_results": {"notes": ["Aligned by the mean electrostatic potential, HSE06's valence-band top lies 0.60 eV below r²SCAN's, and its conduction-band bottom 0.23 eV above r²SCAN's, whose gap is 4.26 eV with the supercell's settings. These values leave out spin–orbit coupling, which narrows the ground state's gap by 0.31 eV. Unless it is said below, a deep level stays put while those edges move, so its depth changes by that edge's shift.", "The formation energies and levels are from single points in our DFT code with r²SCAN, at the same k-point, on the structures that VASP relaxed: the perfect cell's and the defect's at charges of +3, +2, +1, 0, −1, −2 and −3. The elements' energies are our DFT code's too, as the chemical potentials are. The structures, the spins, the orbitals that decide which states count and the relaxation that follows a capture are VASP's. So are r²SCAN's own gap and band edges above, and the energy by which the perfect crystal traps a carrier, which therefore compares only roughly with the energies here.", "The level (+1/−1) takes more than one electron at once (negative U), and there the charge 0 lies 0.68 eV higher.", "At a charge of +3, it has 3 O at 2.16 to 2.25 Å, and one Si atom has moved 1.1 Å away from it. At a charge of +2, with one unpaired electron and 64% of the atoms' spin on one Bi, it has 12 O at 2.55 to 3.10 Å and 6 Si at 3.08 Å. At a charge of +1, it has 6 O at 2.59 Å and 6 Si at 3.05 Å. At a charge of −1, it has 3 O at 2.29 to 2.71 Å, and 2 O atoms have moved 0.8 to 0.9 Å away from it. At a charge of −2, with one unpaired electron and 61% of the atoms' spin on two Bi, it has 3 O at 2.29 to 2.72 Å, and 2 O atoms have moved 0.8 to 0.9 Å away from it.", "At a charge of −3 it or the atoms near it can rearrange, but the best such structure that was found misses being stable by 0.66 eV where it comes nearest: it has 2 O at 2.40 to 2.54 Å, and 3 O atoms have moved 0.6 to 0.7 Å off their sites.", "These energies put the crystal 3 meV per atom above its competing phases of other formulas, which is within the functional's error, so it is taken as level with them, which narrows the chemical potentials' range or fixes them.", "At a charge of +2 the defect can capture a hole from the valence-band top, which frees 2.66 eV. The atoms then move, and give 1.33 eV to phonons, so the emission peaks at 1.33 eV. Of that relaxation, 0.62 eV is the correction for the cell's size, mostly for the ions' polarisation beyond it. The motion and its forces are only those within the cell. By the forces that set off that motion, the phonons' mean energy is 60 meV, and so the Huang–Rhys factor is 22. That makes the band 0.66 eV wide at half its height in the cold, and 0.73 eV at 300 K. The two states' parabolas cross 0.33 eV up, which is the classical barrier to capture without light. Any error in HSE06's gap passes into these energies. The atoms' path between the two charges isn't known, so the phonons' energy, the Huang–Rhys factor and the barrier can't be trusted. The hole is taken from its band's edge, though by this method it first traps itself in this crystal, by 0.31 eV, which would lower the zero-phonon line by as much. In our tests in GaN, this method's emission peaks were 0.15 to 0.9 eV too low.", "The search stops at a charge of +3, though the defect has more electrons to lose. So a level may be missing, and the formation energy too high where the Fermi level is low.", "O₂ is taken as no richer than at 1000 K and 1 bar, and all else is at 0 K. With the Fermi level less than 1.44 eV above the valence-band top its energy is below zero, so it would form until it had pushed the Fermi level back.", "The size correction reaches 2.2 eV, so the energy at a charge of +3 is less sure. By this method, the last electron at a charge of −2 is bound hardly more deeply, if at all, than one that traps itself in the perfect crystal, which gains 0.46 eV with its self-interaction avoided. So it may belong or pass to the host, and that charge may not be stable. Each charge's spin was chosen at a k-point that splits degenerate levels, and in PBEsol unless another came close there, so a higher one may be the true one. Only its likeliest places were calculated, so a lower one may have been missed. Only the nearest neighbours are listed, so longer bonds may be left out. In such a compound of Bi, HSE06's gap may be too wide as well as too narrow, and the levels' depths err with it. The edges' error also passes into the formation energies of charged states, and of those with a shallow or localised carrier.", "The remaining notes are on the crystal's structure and ground state.", "Without spin–orbit coupling, a wide gap in r²SCAN of an oxide of Bi is typically within about 10% of the measured edge of absorption."]}, "run_times": {"this_property": ["Our DFT code, r²SCAN single point, 9 runs: from 11 s (28 atoms, 48 k-points) to 53 s (85 atoms, 1 k-point, spin-polarised, charged cell) on 4 vCPUs, summing to 5.0 min.", "Our DFT code, r²SCAN single point (28 atoms, 144 k-points): 8 s on 16 vCPUs (AMD EPYC).", "Our DFT code, HSE06 single point (28 atoms, 18 k-points): 41 s on 16 vCPUs (AMD EPYC).", "Our DFT code, r²SCAN single point with band energies (28 atoms, 75 k-points, bands at 4 k-points): 20 s on 4 vCPUs (AMD EPYC).", "Our DFT code, r²SCAN DFPT Γ-point phonons, permittivity and Born charges with their ground state (28 atoms, 48 k-points, further k-points of its own for the field's response): 85 s on 16 vCPUs (Intel Xeon).", "pydefect, finite-size charge corrections, 33 runs: 2 to 3 s each on 4 vCPUs, summing to 73 s.", "Its runs, timed or not, include those on the perfect crystal, and any on an element, but not those behind its hull of competing phases."]}}